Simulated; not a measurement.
{"formula": "SnSe", "space_group": "Cmcm", "property": "electric field gradients and quadrupole couplings", "method": {"name": "r²SCAN+rVV10", "program": "dft", "known_error": "In our tests on 74 crystals, 83 quadrupole couplings of various elements lay typically 10% from the measured ones, and within 25% four times in five, though small ones can be far off."}, "notes": ["The gradients are for atoms at rest. Vzz is the tensor's principal value of largest size.", "Spin–orbit coupling is left out, which can move the gradients at and beside Sn. In our tests it moved some heavy elements' by next to nothing, and Bi's in Bi₂Se₃ by over half.", "The remaining notes are on the crystal's structure and ground state.", "A real form can lie above another if it is made at high pressure or temperature. DFT can also misrank two forms, as r²SCAN puts rutile above anatase, and hcp Co above bcc."], "caution": "The crystal's structure or ground state is in some doubt; see the notes after the results.", "values": {"sites": {"Sn": {"Vzz_1e21_V_per_m2": -13.8, "asymmetry": 0.08}, "Se": {"Vzz_1e21_V_per_m2": 0.23, "asymmetry": 0.42, "Vzz_axis": "along a"}}}, "structure": {"cell": {"a": 4.249, "b": 11.787, "c": 4.224}, "sites": [["Sn", "4c", 0, 0.1252, 0.25], ["Se", "4c", 0, 0.3547, 0.25]], "relaxed_in": "r²SCAN+rVV10", "starting_structure": "a calculated one from the Materials Project"}, "ground_state": {"method": "r²SCAN+rVV10", "program": "dft", "energy_above_hull_meV_per_atom": 20, "magnetic_order": "none"}, "notes_on_the_results": {"notes": ["By Löwdin's projections, Se's p orbital along the axis of Vzz holds 1.51 electrons, and the two across it 1.50 each on average. These counts move charge from anions to cations, so they compare only between sites with like neighbours, and to about 0.03 electron. So small an imbalance says little about the gradient.", "The remaining notes are on the crystal's structure and ground state.", "The crystal lies 20 meV per atom above another structure of this formula, one from the Materials Project in space group Pnma.", "In r²SCAN+rVV10, a gap as narrow as this crystal's is often half the real one, or less."]}, "run_times": {"this_property": ["r²SCAN+rVV10 single point with electric field gradients (4 atoms, 420 k-points): 4 s on 4 vCPUs (AMD EPYC).", "r²SCAN+rVV10 single point (4 atoms, 420 k-points): 5 s on 4 vCPUs (AMD EPYC).", "Together these used 36 vCPU-seconds."]}}